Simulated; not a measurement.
{"formula": "Tl4CeS4", "space_group": "C2/m", "property": "band gap", "method": {"name": "HSE06, without phonons or spin–orbit coupling, but for the values that name the coupling", "program": "dft", "known_error": "In our three tests on gaps that end in an empty f level, HSE06 without spin–orbit coupling lay 0 to 1.1 eV above the measured optical gap."}, "notes": ["The change that spin–orbit coupling makes to the gap is from HSE06 made self-consistent with it.", "Coordinates of k are in the reciprocal axes of the conventional cell.", "The remaining notes are on the crystal's structure and ground state.", "r²SCAN leaves the 4f electron of trivalent Ce at the Fermi level, which can make an insulator a metal. A partly filled 4f shell has several states in r²SCAN, and a calculation can end in one that is up to 0.1 eV per atom above the lowest."], "caution": "The crystal's structure or ground state is in some doubt; see the notes after the results.", "values": {"band_gap_eV": 1.43, "gap_type": "indirect", "valence_top_at": "zone-boundary point k = (0, 0, 0.5)", "conduction_bottom_at": "zone-boundary point k = (0.5, 0.5, −0.5)", "least_direct_gap_eV": 1.72, "least_direct_gap_at": "zone-boundary point k = (0, 0, 0.5)", "band_gap_with_spin_orbit_eV": 1.32, "least_direct_gap_with_spin_orbit_eV": 1.54}, "structure": {"cell": {"a": 13.709, "b": 4.127, "c": 10.337, "beta": 121.16}, "sites": [["Tl", "4i", 0.1892, 0, 0.763], ["Tl", "4i", 0.4165, 0, 0.5996], ["Ce", "2a", 0, 0, 0], ["S", "4i", 0.1712, 0, 0.2917], ["S", "4i", 0.3948, 0, 0.058]], "relaxed_in": "r²SCAN+rVV10", "starting_structure": "a calculated one from the Alexandria database"}, "ground_state": {"method": "r²SCAN+rVV10", "program": "dft", "energy_above_hull_meV_per_atom": 0, "band_gap_eV": 0.79, "band_gap_with_spin_orbit_eV": 0.65, "magnetic_order": "none"}, "notes_on_the_results": {"notes": ["The remaining notes are on the crystal's structure and ground state.", "Its Ce comes out tetravalent, with no moment, which is doubtful in a compound without N, O, F or Cl: in our tests Ce was trivalent in all 30 such compounds that had a gap and a measured structure, though most of their formulas ask for that. So the real crystal, if it exists, may have moments on Ce, and then a narrower gap or none, whatever the method's usual error."]}, "run_times": {"this_property": ["HSE06 single point with band energies, 2 runs (9 atoms): 58 s (24 k-points, bands at 3 k-points) and 5.1 min (81 k-points, bands at 9 k-points) on 16 vCPUs.", "HSE06+SOC single point with band energies (9 atoms, 24 k-points, bands at 3 k-points): 5.5 min on 16 vCPUs (AMD EPYC).", "Together these used 3.1 vCPU-hours."]}}